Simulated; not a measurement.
{"formula": "ThSi", "space_group": "Pnma", "property": "relaxed structure and ground state", "method": {"name": "LAK", "program": "VASP 6.6.1", "in_general": "The crystal is relaxed with density functional theory in VASP, a plane-wave PAW code, using LAK, a meta-GGA functional, with spin. DFT starts from a learned potential's guess (PET-MAD or PET-OMat) where that lies near the starting structure, and from the starting structure too where the guess goes far. A few collinear magnetic orders are tried wherever a moment survives, and the relaxation keeps the starting symmetry unless such an order lowers it. All this is at 0 K, for perfectly ordered crystals, without zero-point energy, spin–orbit coupling, a Hubbard U or long-range dispersion forces. VASP gives the energies, forces and stresses, and our own optimiser moves the atoms and the cell, with the stress corrected for the finite cutoff."}, "notes": ["Thorium has no stable isotope, so this crystal is radioactive."], "values": {"volume_Å3_per_atom": 25.0, "density_g_per_cm3": 8.64, "formation_energy_eV_per_atom": -0.706, "band_gap_eV": 0.0, "magnetic_order": "none"}, "structure": {"cell": {"a": 8.037, "b": 4.16, "c": 5.982}, "sites": [["Th", "4c", 0.1796, 0.25, 0.1238], ["Si", "4c", 0.038, 0.25, 0.6253]], "relaxed_in": "LAK", "starting_structure": "a measured one from the Crystallography Open Database", "before_relaxation": {"space_group": "Pnma", "cell": {"a": 7.88, "b": 4.15, "c": 5.89}, "sites": [["Th", "4c", 0.18, 0.25, 0.13], ["Si", "4c", 0.03, 0.25, 0.61]]}}, "measured": ["Measured at an unlisted temperature: a = 7.880 Å, b = 4.150 Å and c = 5.890 Å (Jacobson et al., Journal of the American Chemical Society 78, 4850, 1956; COD 4124657). The relaxed volume is 3.8% larger. In the measured cell, the relaxed fractional coordinates put every atom within 0.11 Å of its measured place. One Si atom's 2 nearest Si in the measured crystal lie at a mean of 2.49 Å, and in the relaxed one the same atoms lie at a mean of 2.64 Å. Either the calculation or the measurement may be at fault, since published coordinates are often much less sure than the cell."], "notes_on_the_results": {"notes": ["Relaxed ThSi: space group Pnma, 8 atoms in the primitive cell, 25.00 Å³ per atom, 8.64 g/cm³", "Neighbours: Th has 7 Si at 3.08 to 3.24 Å and 6 Th (4 at 3.81 and 2 at 3.85 Å). Si has 2 Si at 2.64 Å (104° apart) and 7 Th at 3.08 to 3.24 Å.", "Formation energy: −0.706 eV per atom, from fcc Th (space group Fm-3m) and Si (space group Fd-3m).", "Magnetism: no moments. No lower state came from starting with parallel spins.", "Band gap (LAK): none, so it is a metal. The density of states at the Fermi level, averaged over about 0.1 eV, is 0.54 per eV per atom."]}, "run_times": {"this_calculation": ["VASP, LAK single point, 4 runs (8 atoms): from 80 s (120 k-points, light settings) to 2.7 min (240 k-points) on 4 vCPUs (AMD EPYC), summing to 9.4 min.", "The learned potential PET-OMat, finite-difference Hessian to precondition DFT's relaxation (8 atoms): 9 s on 4 vCPUs (Intel Xeon).", "VASP, LAK relaxation (8 atoms, 108 k-points, 5 steps): 2.7 min on 16 vCPUs (Intel Xeon).", "VASP, LAK single point with band energies (8 atoms, 240 k-points, bands at 135 k-points): 5.9 min on 16 vCPUs (AMD EPYC).", "Together these used 2.9 vCPU-hours."]}}